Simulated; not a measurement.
{"material": "TaIr₃ on 3C-SiC(110)", "family": "contacts to silicon carbide", "design": {"semiconductor": "3C-SiC", "face": "(110)", "contact": "TaIr3"}, "name": "TaIr₃ on 3C-SiC(110)", "semiconductor": "3C-SiC", "semiconductor_face": "(110)", "contact": "TaIr3", "contact_structure": "relaxed from COD 1538001", "contact_space_group": "Pm-3m", "spin": "none, so any magnetic order is left out", "terminating_element": null, "segregated_element": null, "method": "Periodic cells of alternating semiconductor and contact, each with two interfaces and its own orientation of the contact, which takes the strain. The learned potential PET-MAD chose each cell's endings and arrangement. Our DFT code then relaxed all but the semiconductor's middle in r²SCAN (PAW, 480 eV). A barrier joins r²SCAN's Fermi level to the bulk's HSE06 band edges through the electrostatic potential in that middle, with spin–orbit coupling in the valence edge. It and the interface energy are means of the cell's two interfaces. The interface energy is against the bulk semiconductor and the strained contact, whose strain energy is the learned potential's, at the chemical potentials given, which are in the middle of any range that is left free, and against the pure element for any added atoms. That with no reservoir has each cell at the potentials that favour it least, of those that the two crystals allow. A relaxation has settled once its forces are under 0.12 eV/Å and the next step promises under 0.03 eV, or once they are under 0.35 eV/Å and two steps have gained under 0.03 eV.", "check_against_measurements": {"summary": "This method failed its comparison with measurements on such contacts. Against 8 published barriers of cleanly laid or reacted contacts on bare 6H-SiC, it was 0.39 eV off (root mean square), and 0.18 eV too high on average. Seven more, on oxygen-covered 3C-SiC, were 0.71 eV too low. Over all 15, the difference between two contacts was 0.51 eV off, which is worse than the 0.41 eV of predicting none, and had the right sign in only 12 of 23 pairs that differ by 0.2 eV or more. Most compounds, and interface energies, are unchecked. The calculated gaps are 0.11 to 0.14 eV under the measured ones in Hara's thesis (Kyoto University). So these values are this method's, and aren't known to be a real contact's.", "properties": {}}, "notes": ["with one cell, the barrier is that of the arrangement found, and another search could give a different one", "every interface is clean and at 0 K; the search lets the outer 3 to 4 Å of each crystal mix, which for a reactive metal can take up most or all of the contact, as that may be only 11 Å thick", "the search is short and can miss the lowest arrangement, and the barriers have no image lowering or band bending", "the k-mesh is shifted to leave out the zone's centre, so states at a band's very edge aren't sampled; a negative barrier means that the Fermi level lies in the band, and its size is rough", "VASP supplied the band edges' small steps from the k-mesh to the true extrema, and the spin–orbit shift"], "electron_barrier_eV": 0.86, "hole_barrier_eV": 1.37, "hse06_band_gap_eV": 2.22, "interface_energy_J_per_m2": 2.32, "interface_energy_with_no_reservoir_J_per_m2": 3.2, "values_are": "means over the cells", "cells_without_a_result": 0, "barrier_standard_error_eV": 0.27, "barrier_standard_error_is": "from the 0.27 eV by which such a contact's cells usually scatter", "chemical_potentials_against_the_elements_eV": {"Si": -0.36, "C": -0.36, "Ta": -1.5, "Ir": -0.5}, "cells": [{"contact_face": "(110)", "contact_strains_percent": [-3.3, -3.3], "area_angstrom2": 40.2, "formula": "C35Ir30Si39Ta8", "electron_barrier_eV": 0.86, "hole_barrier_eV": 1.37, "interface_energy_J_per_m2": 2.32, "k_mesh": [6, 4, 1], "largest_force_eV_per_angstrom": 0.104, "relaxation_settled": true, "thickest_mixed_layer_angstrom": 0.0, "contact_atoms": 38, "contact_atoms_over_3.6_angstrom_from_the_semiconductors": 23, "structure_from_the_learned_potential": {"lattice_angstrom": [[3.079, 4.354, 0.0], [-6.157, 4.354, 0.0], [2.822, -0.117, 33.487]], "species": ["Ir", "Ir", "Ir", "Ir", "Ir", "Ir", "Ta", "Ta", "Ir", "Ir", "Ir", "Ir", "Ir", "Si", "Si", "C", "Si", "Si", "C", "Si", "Si", "C", "C", "Si", "C", "Si", "C", "Si", "C", "Si", "C", "Si", "C", "Si", "C", "Si", "C", "Si", "C", "Si", "C", "Si", "C", "Si", "C", "Si", "C", "Si", "C", "Si", "C", "Si", "C", "Si", "C", "Si", "C", "Si", "C", "Si", "C", "Si", "C", "Si", "C", "Si", "C", "Si", "C", "Si", "C", "Si", "Si", "C", "C", "C", "Si", "C", "C", "Si", "C", "Si", "Si", "Si", "C", "Si", "Si", "Ir", "Ir", "Ir", "Ir", "Ir", "Ta", "Ir", "Ir", "Ta", "Ir", "Ir", "Ir", "Ir", "Ta", "Ta", "Ir", "Ir", "Ir", "Ir", "Ir", "Ir", "Ta", "Ta", "Ir", "Ir"], "cartesian_positions_angstrom": [[-4.895, 5.803, -13.23], [-1.794, 3.644, -13.218], [-0.254, 5.794, -13.174], [-3.353, 8.014, -13.155], [0.512, 3.633, -11.819], [-2.594, 5.798, -11.783], [-4.089, 3.585, -11.712], [-1.079, 1.557, -11.595], [-4.827, 5.771, -10.499], [-3.415, 8.024, -10.384], [-0.308, 5.72, -10.307], [-2.711, 4.14, -9.386], [-0.07, 3.317, -9.232], [-1.801, 1.982, -8.626], [-1.736, 6.246, -8.528], [-3.003, 7.581, -8.383], [-4.458, 6.424, -8.324], [-0.02, 4.296, -6.994], [1.504, 5.415, -6.97], [-3.048, 4.383, -6.972], [0.007, 0.003, -6.936], [-1.503, 5.452, -6.849], [-4.619, 5.406, -6.819], [-1.533, 6.549, -5.372], [-3.068, 3.263, -5.418], [-4.614, 6.54, -5.353], [-3.084, 7.627, -5.377], [-1.545, 2.165, -5.42], [-0.004, 3.248, -5.402], [-3.079, 4.354, -3.848], [-1.539, 5.442, -3.848], [-6.157, 4.354, -3.848], [-4.618, 5.442, -3.848], [0.0, 4.354, -3.848], [-1.539, 1.088, -3.848], [-1.539, 6.531, -2.309], [-3.079, 3.265, -2.309], [-4.618, 6.531, -2.309], [-3.079, 7.619, -2.309], [-1.539, 2.177, -2.309], [0.0, 3.265, -2.309], [-3.079, 4.354, -0.77], [-1.539, 5.442, -0.77], [-6.157, 4.354, -0.77], [-4.618, 5.442, -0.77], [0.0, 4.354, -0.77], [-1.539, 1.088, -0.77], [-1.539, 6.531, 0.77], [-3.079, 3.265, 0.77], [-4.618, 6.531, 0.77], [-3.079, 7.619, 0.77], [-1.539, 2.177, 0.77], [0.0, 3.265, 0.77], [-3.079, 4.354, 2.309], [-1.539, 5.442, 2.309], [-6.157, 4.354, 2.309], [-4.618, 5.442, 2.309], [0.0, 4.354, 2.309], [-1.539, 1.088, 2.309], [-1.539, 6.531, 3.848], [-3.079, 3.265, 3.848], [-4.618, 6.531, 3.848], [-3.079, 7.619, 3.848], [-1.539, 2.177, 3.848], [0.0, 3.265, 3.848], [-3.086, 4.357, 5.378], [-1.54, 5.432, 5.361], [-6.161, 4.349, 5.404], [-4.625, 5.445, 5.412], [0.012, 4.355, 5.405], [-1.531, 1.094, 5.38], [-1.539, 6.521, 6.883], [-1.527, 2.208, 6.902], [-3.089, 3.258, 6.89], [-3.091, 7.591, 6.946], [0.024, 3.279, 6.975], [1.527, 2.161, 6.993], [-1.55, 5.378, 8.344], [-1.498, 1.154, 8.414], [-3.09, 4.323, 8.442], [-4.65, 5.374, 8.522], [3.041, 4.324, 8.502], [0.049, 4.401, 8.545], [-1.447, 6.407, 9.852], [-3.083, 3.184, 9.886], [-1.526, 2.221, 9.984], [-4.817, 5.986, 10.336], [-3.274, 7.636, 10.67], [0.226, 3.781, 10.852], [-0.549, 1.29, 11.876], [-3.677, 3.545, 11.875], [-2.041, 5.556, 11.911], [0.222, 5.64, 13.185], [-4.378, 5.724, 13.245], [-1.306, 3.462, 13.265], [-2.855, 7.851, 13.312], [-3.614, 3.499, 14.649], [-0.534, 1.314, 14.681], [0.982, 3.494, 14.729], [-2.061, 5.662, 14.725], [-4.385, 5.681, 16.063], [-1.299, 3.498, 16.077], [-2.834, 7.852, 16.09], [0.235, 5.696, 16.067], [-2.066, 5.678, 17.482], [1.005, 3.513, 17.493], [-3.604, 3.51, 17.489], [-0.529, 1.33, 17.497], [-2.827, 7.856, 18.895], [0.233, 5.703, 18.938], [-4.374, 5.686, 18.91], [-1.303, 3.506, 18.908]]}, "structure_relaxed_in_r2scan": {"lattice_angstrom": [[3.079, 4.354, 0.0], [-6.157, 4.354, 0.0], [2.845, -0.108, 33.468]], "species": ["Ir", "Ir", "Ir", "Ir", "Ir", "Ir", "Ta", "Ta", "Ir", "Ir", "Ir", "Ir", "Ir", "Si", "Si", "C", "Si", "Si", "C", "Si", "Si", "C", "C", "Si", "C", "Si", "C", "Si", "C", "Si", "C", "Si", "C", "Si", "C", "Si", "C", "Si", "C", "Si", "C", "Si", "C", "Si", "C", "Si", "C", "Si", "C", "Si", "C", "Si", "C", "Si", "C", "Si", "C", "Si", "C", "Si", "C", "Si", "C", "Si", "C", "Si", "C", "Si", "C", "Si", "C", "Si", "Si", "C", "C", "C", "Si", "C", "C", "Si", "C", "Si", "Si", "Si", "C", "Si", "Si", "Ir", "Ir", "Ir", "Ir", "Ir", "Ta", "Ir", "Ir", "Ta", "Ir", "Ir", "Ir", "Ir", "Ta", "Ta", "Ir", "Ir", "Ir", "Ir", "Ir", "Ir", "Ta", "Ta", "Ir", "Ir"], "cartesian_positions_angstrom": [[-4.888, 5.827, -13.235], [-1.799, 3.656, -13.191], [-0.261, 5.811, -13.142], [-3.369, 8.028, -13.147], [0.483, 3.642, -11.818], [-2.59, 5.838, -11.771], [-4.078, 3.626, -11.733], [-1.057, 1.523, -11.654], [-4.83, 5.784, -10.476], [-3.405, 8.041, -10.344], [-0.29, 5.722, -10.319], [-2.69, 4.124, -9.391], [-0.034, 3.357, -9.229], [-1.77, 1.996, -8.636], [-1.732, 6.228, -8.52], [-3.002, 7.562, -8.372], [-4.477, 6.421, -8.31], [-0.009, 4.296, -6.983], [1.512, 5.428, -6.984], [-3.054, 4.38, -6.974], [0.002, 0.0, -6.927], [-1.498, 5.442, -6.845], [-4.621, 5.401, -6.82], [-1.534, 6.547, -5.367], [-3.068, 3.26, -5.425], [-4.619, 6.536, -5.346], [-3.089, 7.624, -5.378], [-1.544, 2.164, -5.415], [-0.001, 3.248, -5.402], [-3.079, 4.354, -3.848], [-1.539, 5.442, -3.848], [-6.157, 4.354, -3.848], [-4.618, 5.442, -3.848], [0.0, 4.354, -3.848], [-1.539, 1.088, -3.848], [-1.539, 6.531, -2.309], [-3.079, 3.265, -2.309], [-4.618, 6.531, -2.309], [-3.079, 7.619, -2.309], [-1.539, 2.177, -2.309], [0.0, 3.265, -2.309], [-3.079, 4.354, -0.77], [-1.539, 5.442, -0.77], [-6.157, 4.354, -0.77], [-4.618, 5.442, -0.77], [0.0, 4.354, -0.77], [-1.539, 1.088, -0.77], [-1.539, 6.531, 0.77], [-3.079, 3.265, 0.77], [-4.618, 6.531, 0.77], [-3.079, 7.619, 0.77], [-1.539, 2.177, 0.77], [0.0, 3.265, 0.77], [-3.079, 4.354, 2.309], [-1.539, 5.442, 2.309], [-6.157, 4.354, 2.309], [-4.618, 5.442, 2.309], [0.0, 4.354, 2.309], [-1.539, 1.088, 2.309], [-1.539, 6.531, 3.848], [-3.079, 3.265, 3.848], [-4.618, 6.531, 3.848], [-3.079, 7.619, 3.848], [-1.539, 2.177, 3.848], [0.0, 3.265, 3.848], [-3.088, 4.353, 5.374], [-1.543, 5.429, 5.365], [-6.167, 4.347, 5.401], [-4.629, 5.437, 5.407], [0.008, 4.356, 5.405], [-1.536, 1.092, 5.382], [-1.548, 6.518, 6.88], [-1.533, 2.199, 6.903], [-3.093, 3.251, 6.886], [-3.101, 7.582, 6.949], [0.015, 3.273, 6.985], [1.52, 2.152, 6.977], [-1.564, 5.387, 8.361], [-1.508, 1.136, 8.421], [-3.094, 4.315, 8.427], [-4.656, 5.356, 8.498], [3.04, 4.306, 8.503], [0.027, 4.401, 8.546], [-1.481, 6.446, 9.843], [-3.08, 3.178, 9.873], [-1.547, 2.188, 9.998], [-4.802, 5.921, 10.298], [-3.323, 7.621, 10.694], [0.237, 3.791, 10.874], [-0.517, 1.322, 11.887], [-3.676, 3.602, 11.847], [-2.007, 5.584, 11.905], [0.231, 5.692, 13.184], [-4.353, 5.782, 13.248], [-1.292, 3.495, 13.249], [-2.825, 7.884, 13.311], [-3.607, 3.523, 14.649], [-0.514, 1.349, 14.659], [1.002, 3.517, 14.716], [-2.051, 5.691, 14.732], [-4.366, 5.707, 16.058], [-1.284, 3.526, 16.052], [-2.818, 7.88, 16.08], [0.251, 5.716, 16.061], [-2.043, 5.701, 17.48], [1.016, 3.544, 17.483], [-3.586, 3.539, 17.481], [-0.514, 1.361, 17.486], [-2.818, 7.886, 18.865], [0.264, 5.714, 18.937], [-4.357, 5.715, 18.898], [-1.288, 3.529, 18.896]]}}], "notes_on_the_results": {"notes": ["the search could add or remove atoms at the chemical potentials given, as if from a reservoir, and the interface energy includes what that gained; had the two crystals been their only source, with pure elements left over, the same cells would give 3.20 J/m², or less if those elements reacted in turn"]}, "run_times": ["structure search with the learned potential PET-MAD (112 atoms): 565 s on 16 vCPUs (AMD EPYC).", "r²SCAN relaxation in our DFT code (112 atoms): 80 s on 16 vCPUs (Intel Xeon).", "r²SCAN single point in our DFT code (112 atoms): 655 s on 16 vCPUs (Intel Xeon)."]}